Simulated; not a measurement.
{"formula": "La2NiFeO6", "space_group": "C2/m", "property": "plasma frequency and Fermi velocity", "method": {"name": "r²SCAN+U (U = 2.4 eV on Ni and 2.5 eV on Fe)", "program": "The DFT code and BoltzTraP2 26.3.1", "known_error": "In our tests on 28 metals, its plasma frequencies missed the measured ones by 13% in the median and were mostly too high, most of all in the magnets Fe and FeSn, at 1.7 and 2.6 times the measured."}, "notes": ["BoltzTraP2 interpolated the bands from 11034 irreducible k-points. The sums over the Fermi surface are at 300 K, without spin–orbit coupling. The plasma frequency is Drude's, unscreened. All electrons are taken to have one mean free path λ, which isn't calculated. Correlations that make electrons heavier are left out.", "These figures depend on the U, and this method can leave a real Mott insulator metallic.", "These are the figures of the magnetic order that is given, and can change much with that order.", "The remaining notes are on the crystal's structure and ground state.", "r²SCAN+U can choose the wrong magnetic order, or give one to a crystal that really has none."], "caution": "The crystal's structure or ground state is in some doubt; see the notes after the results.", "structure": {"cell": {"a": 9.552, "b": 5.466, "c": 5.551, "beta": 125.57}, "sites": [["La", "4i", 0.2505, 0, 0.7562], ["Ni", "2a", 0, 0, 0], ["Fe", "2d", 0, 0.5, 0.5], ["O", "4i", 0.2527, 0, 0.3258], ["O", "8j", 0.0398, 0.2517, 0.7868]], "relaxed_in": "r²SCAN+U (U = 2.4 eV on Ni and 2.5 eV on Fe)", "starting_structure": "a calculated one from the Alexandria database"}, "values": {"plasma_frequency_eV": 2.45, "rms_fermi_velocity_1e5_m_per_s": 4.8, "resistivity_times_mean_free_path_1e-16_ohm_m2": 41.4, "lowest_plasma_frequency_eV": 2.3, "highest_plasma_frequency_eV": 2.62, "resistivity_times_mean_free_path_along_best_axis_1e-16_ohm_m2": 37.8, "resistivity_times_mean_free_path_along_worst_axis_1e-16_ohm_m2": 45.0, "spin_polarisation_of_current_percent": 100}, "ground_state": {"method": "r²SCAN+U", "program": "dft", "energy_above_hull_meV_per_atom": 11, "magnetic_order": "ferromagnetic"}, "notes_on_the_results": {"notes": ["The plasma frequency is 2.62 eV along b, 2.43 at 2° from c and 2.30 at 2° from the normal to the bc plane, with a root mean square of 2.45.", "The resistivity times λ is 37.8 × 10⁻¹⁶ Ω m² along b, 42.0 at 3° from c and 45.0 at 3° from the normal to the bc plane, with a harmonic mean of 41.4.", "The mean plasma frequency is 2.45 eV for the majority spin and 0.00 eV for the minority spin, which add in squares. In these sums the two spins have 0.12 and 0.00 states per eV and atom. With one relaxation time, the current's spin polarisation is 100%, in favour of the majority spin.", "The remaining notes are on the crystal's structure and ground state.", "The crystal comes out as a metal with its U, which suits insulators: a U favours moments, and an order of charges or orbitals that would open a gap can be missed."]}, "run_times": {"this_property": ["r²SCAN+U single point with band energies, 27 runs (10 atoms, 864 k-points, spin-polarised): from 24 s (bands at 607 k-points) to 46 s (bands at 788 k-points) on 16 vCPUs (AMD EPYC), summing to 17 min.", "BoltzTraP2, band interpolation and Boltzmann transport, 3 runs (10 atoms, 3 bands): from 4 s (164 irreducible k-points) to 7 s (1,214 irreducible k-points) on 4 vCPUs (Intel Xeon), summing to 15 s.", "BoltzTraP2, band interpolation and Boltzmann transport, 2 runs (10 atoms, 3 bands): 36 s (3,614 irreducible k-points) and 6.4 min (11,034 irreducible k-points) on 32 vCPUs (Intel Xeon).", "Together these used 8.4 vCPU-hours."]}}